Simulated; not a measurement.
{"formula": "Tl2CrNpSe4", "space_group": "P2/m", "property": "relaxed structure and formation energy", "method": {"name": "r²SCAN+rVV10", "program": "dft", "known_error": "On compounds of Pa to Cm in our tests, with or without rVV10, it missed over 50 measured formation enthalpies by 0.07 to 0.08 eV per atom and 147 volumes by 2.2% on average."}, "notes": ["A learned potential took the relaxation's first steps, and DFT finished it. No distortion of lower symmetry was looked for, except any that an order of spins or orbitals brings, so the crystal may be unstable against one.", "The values with spin–orbit coupling rest on a further run, with no atom moved and the spins started along c. All the others leave it out. With Pa to Cm we haven't tested the coupling's effect on the formation energy against measurement, and it can differ much between functionals and between programs.", "The hull is built from a list of measured and predicted phases of these elements, in the same method. Most of those were relaxed by a learned potential and then loosely by DFT, which in a few left the potential's cell as it was.", "In our tests the cohesive energies of 22 transition metals missed by 0.4 eV per atom on average, and a compound carries its elements' errors in proportion.", "In our tests the cohesive energies of Th to Cm missed by up to 1 eV per atom.", "Without spin–orbit coupling, which lowers free atoms of Tl, Pb, Bi and Po, the cohesive energy is too high.", "The states at the Fermi level are averaged over about 0.1 eV.", "A label such as Tl1 counts that element's sites, in the structure's order.", "Our list of phases has no other structure of this formula, so none was compared.", "A partly filled 5f shell has several states in r²SCAN, and a calculation can end in one that is up to 0.1 eV per atom above the lowest, with another gap and another ranking of the magnetic orders.", "The moments on neptunium are the spins alone, without the orbital moment, which opposes the spin and is usually as large or larger. The real moments on neptunium, and their order, may be quite different, or they may vanish.", "Neptunium has no stable isotope, so this crystal is radioactive.", "r²SCAN puts the filled 5f levels of neptunium too high and the empty ones too low, which can close a gap, and then makes its magnetic order unreliable.", "Without a U, r²SCAN+rVV10 can turn an insulating sulfide or selenide with moments into a metal, as r²SCAN did GaV₄S₈ in our tests, though most such metals had no gap in HSE06 either.", "r²SCAN+rVV10 can give a metal moments that are too large, or that the real one lacks, and can choose the wrong order."], "caution": "Some of these results are doubtful; see the notes after them.", "structure": {"cell": {"a": 6.826, "b": 4.046, "c": 8.044, "beta": 106.95}, "sites": [["Tl", "1a", 0, 0, 0], ["Tl", "1e", 0.5, 0.5, 0], ["Cr", "1f", 0, 0.5, 0.5], ["Np", "1g", 0.5, 0, 0.5], ["Se", "2m", 0.2104, 0, 0.6899], ["Se", "2n", 0.2455, 0.5, 0.2982]], "relaxed_in": "r²SCAN+rVV10", "before_relaxation": {"source": "a calculated one from the Alexandria database", "space_group": "P2/m", "cell": {"a": 6.776, "b": 4.059, "c": 8.162, "beta": 106.49}, "sites": [["Tl", "1a", 0, 0, 0], ["Tl", "1e", 0.5, 0.5, 0], ["Cr", "1f", 0, 0.5, 0.5], ["Np", "1g", 0.5, 0, 0.5], ["Se", "2m", 0.2097, 0, 0.6866], ["Se", "2n", 0.2488, 0.5, 0.3007]]}}, "values": {"formation_energy_eV_per_atom": -0.969, "energy_above_hull_meV_per_atom": 75, "cohesive_energy_eV_per_atom": 3.99, "band_gap_eV": 0.0, "states_at_fermi_level_per_eV_per_atom": 0.36, "unenhanced_sommerfeld_coefficient_mJ_per_K2_per_mol_of_atoms": 0.84, "density_g_per_cm3": 7.92, "volume_Å3_per_atom": 26.56, "magnetic_order": "ferromagnetic", "kind_of_order_is_decided_in_this_method": false, "net_moment_μB_per_formula_unit": 7.0, "formation_energy_with_spin_orbit_eV_per_atom": -0.923, "band_gap_with_spin_orbit_eV": 0.0, "states_at_fermi_level_with_spin_orbit_per_eV_per_atom": 0.39, "dimensions_of_bonding": 3, "is_polar": false, "nearest_neighbours_Å": {"Cr–Se": 2.65, "Np–Se": 2.83, "Tl–Se": 3.21}, "neighbours": {"Tl1": "6 Se (4 at 3.21 and 2 at 3.22 Å)", "Tl2": "6 Se (2 at 3.35 and 4 at 3.37 Å) [TlSe₆ octahedron, angles 74 to 106°]", "Cr": "6 Se (2 at 2.65 and 4 at 2.69 Å) [CrSe₆ octahedron, angles 82 to 98°]", "Np": "6 Se (2 at 2.83 and 4 at 2.85 Å) [NpSe₆ octahedron, angles 84 to 96°]", "Se1": "2 Cr at 2.69 Å, 1 Np at 2.83 Å and 3 Tl (1 at 3.22 and 2 at 3.37 Å)", "Se2": "1 Cr at 2.65 Å, 2 Np at 2.85 Å and 3 Tl (2 at 3.21 and 1 at 3.35 Å)"}, "shortest_distances_of_other_pairs_Å": {"Tl–Tl": 3.97, "Cr–Np": 3.97}, "lowest_mixture_of_other_formulas": [{"formula": "TlCrSe2", "space_group": "P-3m1", "share_of_atoms": 0.5, "formation_energy_eV_per_atom": -0.72, "structure_is_by_analogy": true}, {"formula": "TlNpSe2", "space_group": "R-3m", "share_of_atoms": 0.5, "formation_energy_eV_per_atom": -1.367, "structure_is_from": "OQMD"}], "energy_above_that_mixture_meV_per_atom": 75}, "notes_on_the_results": {"notes": ["Through its 6 Se, Tl1 shares edges with 6 Tl, 4 Cr and 2 Np, and corners with 6 Np. Through its 6 Se, Tl2 shares edges with 6 Tl, 2 Cr and 4 Np, and corners with 6 Cr. Through its 6 Se, Cr shares edges with 6 Tl, 2 Cr and 4 Np, and corners with 6 Tl. Through its 6 Se, Np shares edges with 6 Tl, 4 Cr and 2 Np, and corners with 6 Tl.", "The formation energy is relative to hcp Tl, antiferromagnetic bcc Cr, α-Np and trigonal Se.", "The magnetic order is undecided, since the lowest states are too close to rank with confidence."]}, "run_times": {"relaxation_and_ground_state": ["The learned potential PET-OMat, first guess at the structure, which DFT may not use (8 atoms): 11 s on 4 vCPUs (Intel Xeon).", "r²SCAN+rVV10 single point (8 atoms, 50 k-points, spin-polarised): 1.8 min on 4 vCPUs (Intel Xeon).", "r²SCAN+rVV10 single point, 15 runs (spin-polarised): from 34 s (8 atoms, 210 k-points, light settings) to 30 min (32 atoms, 70 k-points, light settings) on 16 vCPUs (Intel Xeon), summing to 72 min.", "r²SCAN+rVV10 single point (16 atoms, 192 k-points, spin-polarised): 13 min on 32 vCPUs (Intel Xeon).", "r²SCAN+rVV10 relaxation, 7 runs (spin-polarised): from 4.3 min (16 atoms, 192 k-points, 4 steps) to 17 min (16 atoms, 100 k-points, 10 steps) on 16 vCPUs (Intel Xeon), summing to 57 min.", "r²SCAN+rVV10 relaxation, 4 runs (16 atoms, spin-polarised): from 9.0 min (192 k-points, 4 steps) to 34 min (100 k-points, 10 steps) on 32 vCPUs (Intel Xeon), summing to 65 min.", "r²SCAN+rVV10 relaxation, with its SCF unconverged (16 atoms, 100 k-points, spin-polarised): 3.8 min on 16 vCPUs (Intel Xeon).", "r²SCAN+rVV10 single point with band energies, 2 runs (8 atoms, 384 k-points, spin-polarised): 91 s (bands at 20 k-points) and 1.9 min (bands at 297 k-points) on 16 vCPUs (Intel Xeon).", "r²SCAN+rVV10 single point with density of states (8 atoms, 96 k-points, 768-point k-mesh for the density of states, spin-polarised): 3.1 min on 16 vCPUs (Intel Xeon).", "r²SCAN+rVV10+SOC single point with density of states (8 atoms, 96 k-points, 768-point k-mesh for the density of states): 6.4 min on 16 vCPUs (Intel Xeon).", "Together these used 81 vCPU-hours."]}}